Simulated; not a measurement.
{"formula": "EuBi2O4Br", "space_group": "P4/mmm", "property": "surface energy and band edges", "of": {"face": "(1 0 2)", "termination": "O, with O at 0.34 Å and Bi at 0.80 Å beneath it as cut"}, "method": {"name": "r²SCAN on a slab, with HSE06 for the band edges that are marked so", "program": "dft", "known_error": "Magnets with a gap are untested, and on ten faces of other crystals ionisation energies were on average 0.8 eV too low in r²SCAN and 0.4 eV off in HSE06, and up to 1.7 and 1.1 too low."}, "notes": ["The slab was started in the crystal's magnetic order, and no other was tried at the face.", "Its f electrons can settle in other orbitals than the crystal's, which isn't checked directly. In our tests that moved a metal's surface energy by about 0.1 J/m², and made an oxide's far too high.", "The moments are sizes, for each element's outermost atoms, however deep those lie. Each is within a sphere whose radius is about 0.4 of its atom's shortest bond, so a change in that bond at the face changes the value by that alone.", "The cut breaks 8.4 Bi–Br (3.49 Å), 4.2 Bi–O (2.24 Å) and 4.2 Eu–O (2.42 Å) bonds per nm², for the two new faces together.", "The slab's atoms weren't shaken in DFT, so any distortion that orders the orbitals at the face may have been missed. In our tests with a U on six faces whose ions have a choice of orbitals, shaking lowered two surface energies, by 12 and 23%.", "The slab is bare and stoichiometric. A learned potential (PET-OMat) chose its cut and starting positions, from which r²SCAN relaxed it, with its middle held. A reconstruction may have been missed.", "The remaining notes are on the crystal's structure and ground state.", "r²SCAN puts Eu's filled 4f levels too high, which narrows the gap of a compound of divalent Eu or closes it, and its volume can be 5% too small. It also binds trivalent Eu too weakly, by about 0.6 eV for each Eu atom beyond its usual error, in our test against measurement.", "Beside the open 4f shell of trivalent Ce, Eu or Yb, the gap in r²SCAN usually opens at the 4f levels, and was 4 to 8 times too narrow in our tests on five oxides.", "r²SCAN can choose the wrong magnetic order, or give one to a crystal that really has none."], "caution": "Some of these results are doubtful; see the notes after them.", "structure": {"cell": {"a": 3.911, "c": 9.298}, "sites": [["Eu", "1a", 0, 0, 0], ["Bi", "2h", 0.5, 0.5, 0.2702], ["O", "4i", 0, 0.5, 0.1534], ["Br", "1b", 0, 0, 0.5]], "relaxed_in": "r²SCAN", "starting_structure": "a measured one from the Crystallography Open Database", "slab": {"atoms": 96, "thickness_A": 18.0, "surface_cell": {"a": 7.82, "b": 12.76, "gamma": 107.8}}}, "values": {"surface_energy_J_per_m2": 0.57, "ionisation_energy_eV": 5.76, "electron_affinity_eV": 5.03, "ionisation_energy_hse06_eV": 6.32, "electron_affinity_hse06_eV": 4.09, "gap_at_face_eV": 0.73, "tensile_surface_stress_averaged_over_directions_N_per_m": 0.9, "outer_atoms_move_out_from_slab_middle_A": {"O": -0.27}, "moment_within_spheres_of_topmost_atoms_μB": {"Eu": 5.98}, "their_moment_within_spheres_in_the_crystal_μB": {"Eu": 6.0}}, "ground_state": {"method": "r²SCAN", "program": "dft", "energy_above_hull_meV_per_atom": 0, "magnetic_order": "antiferromagnetic"}, "notes_on_the_results": {"notes": ["The surface stress isn't converged with thickness: a thinner slab gives 0.6 N/m.", "The values leave out spin–orbit coupling, which takes the crystal's gap from 0.73 to 0.73 eV, and can move both band edges.", "The remaining notes are on the crystal's structure and ground state.", "Its Eu has a moment of about 6 μB, which marks it as trivalent, or nearly so. The real trivalent ion has no moment in its ground state, since its orbital moment, which is left out here, cancels its spin. r²SCAN also puts its one empty majority-spin 4f level at or just above the Fermi level, which closes any real gap or makes it far too narrow."]}, "run_times": {"this_property": ["The learned potential PET-OMat, first guess at the structure, which DFT may not use (16 atoms): 8 s on 4 vCPUs (AMD EPYC).", "The learned potential PET-OMat, screening and relaxations of candidate slabs, 3 runs (at most 96 atoms): from 48 s (1 face) to 4.8 min (13 faces) on 16 vCPUs, summing to 7.3 min.", "r²SCAN relaxation in a fixed cell, 6 runs (spin-polarised, cell with vacuum): from 48 s (96 atoms, 9 k-points, 2 steps) to 4.0 min (144 atoms, 4 k-points, 6 steps) on 16 vCPUs (AMD EPYC), summing to 12 min.", "r²SCAN single point, 12 runs (spin-polarised): from 21 s (32 atoms, 4×4×4 k-mesh) to 4.5 min (144 atoms, 6 k-points, cell with vacuum) on 16 vCPUs, summing to 18 min.", "r²SCAN single point with band energies, 3 runs (spin-polarised, cell with vacuum): from 3.0 min (96 atoms, 16 k-points, bands at 16 k-points) to 9.8 min (144 atoms, 6 k-points, bands at 14 k-points) on 16 vCPUs, summing to 16 min.", "r²SCAN single point with band energies, 2 runs (16 atoms, bands at 1 k-point, spin-polarised): 16 s (32 k-points) and 22 s (64 k-points) on 4 vCPUs (AMD EPYC).", "HSE06 single point with band energies (16 atoms, 32 k-points, bands at 3 k-points, spin-polarised): 30 s on 16 vCPUs (AMD EPYC).", "HSE06 single point, 3 runs (spin-polarised, cell with vacuum): from 12 min (64 atoms, 9 k-points) to 19 min (96 atoms, 4 k-points) on 16 vCPUs (AMD EPYC), summing to 49 min.", "Together these used 27 vCPU-hours.", "These runs were for 3 cuts of its faces together."]}}